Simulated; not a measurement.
{"formula": "Tl2CdSe4", "space_group": "I-4", "property": "Bader charges", "method": {"name": "r²SCAN+rVV10, with Bader's analysis of the density", "program": "our DFT code", "known_error": "In our tests on over 100 crystals, our DFT code's and VASP's mean charges of an element differed by 0.01 e in the median, and by about 0.3 e at most, in perchlorates, where our DFT code's match a calculation with all the electrons."}, "notes": ["A Bader charge is not an oxidation state: in a salt it's usually smaller, and in an alloy it also counts how the atoms share the space.", "Our own script averages the atoms' charges, and gives any maximum of the density on a bond between two like atoms of a non-metal or metalloid to those atoms.", "The values leave out spin–orbit coupling.", "The remaining notes are on the crystal's structure and ground state.", "With spin–orbit coupling a gap in r²SCAN+rVV10 is usually too narrow, so it needn't be nearer the real one than the gap without."], "caution": "The crystal's structure or ground state is in some doubt; see the notes after the results.", "values": {"mean_charges_e": {"Tl": 0.72, "Cd": 0.76, "Se": -0.55}, "mean_basin_volumes_Å3": {"Tl": 26.1, "Cd": 22.1, "Se": 32.7}}, "structure": {"cell": {"a": 5.884, "c": 11.841}, "sites": [["Tl", "2a", 0, 0, 0], ["Tl", "2c", 0, 0.5, 0.25], ["Cd", "2b", 0, 0, 0.5], ["Se", "8g", 0.2182, 0.2795, 0.6384]], "relaxed_in": "r²SCAN+rVV10", "starting_structure": "a calculated one from the Open Quantum Materials Database"}, "ground_state": {"method": "r²SCAN+rVV10", "program": "our DFT code", "energy_above_hull_meV_per_atom": 42, "magnetic_order": "none"}, "notes_on_the_results": {"notes": ["The remaining notes are on the crystal's structure and ground state.", "In r²SCAN+rVV10, a gap as narrow as this crystal's is often half the real one, or less."]}, "run_times": {"this_property": ["Our DFT code, r²SCAN+rVV10 single point with Bader charges (7 atoms, 200 k-points): 14 s on 4 vCPUs (AMD EPYC)."]}}